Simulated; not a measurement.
{"material": "amorphous Co₆₉P₂₄Mo₇", "nominal_atomic_percent": {"Co": 69.0, "Mo": 7.0, "P": 24.0}, "how_its_cells_were_made": "The learned potential PET-OMat-S 1.0 cooled 4 melts of about 100 atoms (starting temperature 1600 to 1700 K) at 17 to 19 K/ps, with its pressure corrected to DFT's, to 45% of their starting temperature, and then to 300 K in a few ps. VASP, in r²SCAN at one k-point, with collinear spin from a ferromagnetic start, then relaxed each glass's atoms and volume at 0 K. So fast a quench leaves more disorder than a real glass has, and the composition may really crystallise or unmix.", "cell": "Number 1 of 4. One cell's values scatter about the glass's.", "atoms_in_the_cell": {"Co": 68, "Mo": 7, "P": 24}, "structure": {"method": "A learned potential's quench, relaxed in r²SCAN by VASP.", "cubic_cell_side_angstrom": 10.366, "positions_angstrom": {"Co": [[2.58, 4.51, 1.24], [6.02, 1.54, 7.2], [9.54, 9.54, 1.7], [8.1, 0.63, 2.95], [5.81, 6.67, 6.58], [6.11, 8.58, 8.56], [8.88, 8.22, 8.24], [4.23, 9.76, 1.37], [6.84, 9.41, 1.16], [10.16, 1.92, 2.04], [0.75, 3.9, 4.66], [7.77, 0.09, 8.24], [4.0, 8.06, 7.08], [2.85, 1.32, 5.83], [7.28, 7.7, 4.76], [3.59, 7.14, 1.0], [3.26, 5.87, 7.27], [3.13, 4.22, 9.12], [6.42, 2.22, 3.54], [2.41, 3.5, 6.68], [4.2, 10.33, 7.61], [9.7, 4.51, 2.65], [0.7, 9.68, 9.03], [3.93, 2.22, 8.07], [10.08, 7.78, 0.05], [4.09, 6.1, 4.68], [8.94, 7.02, 2.56], [9.04, 3.9, 7.65], [2.69, 7.88, 3.31], [1.72, 1.32, 7.88], [3.05, 3.77, 3.85], [10.33, 6.33, 4.43], [1.61, 1.67, 3.93], [0.01, 7.98, 6.15], [7.5, 7.19, 10.35], [1.31, 9.66, 4.85], [0.14, 2.15, 6.19], [4.95, 4.81, 0.82], [7.86, 0.68, 5.43], [2.18, 7.47, 5.67], [3.87, 2.51, 0.22], [4.1, 1.28, 3.47], [5.45, 4.55, 3.31], [1.1, 6.39, 1.77], [7.68, 5.35, 4.22], [0.87, 5.15, 9.8], [9.33, 9.14, 4.29], [0.6, 5.36, 6.9], [1.38, 2.69, 10.27], [5.9, 9.75, 3.66], [3.39, 8.6, 9.3], [3.77, 9.61, 5.07], [9.27, 5.92, 8.85], [6.06, 9.42, 6.29], [5.1, 4.31, 7.41], [7.42, 2.43, 9.02], [7.09, 4.78, 9.53], [8.62, 6.41, 6.42], [8.91, 2.69, 4.22], [2.06, 9.47, 7.08], [6.36, 2.73, 0.94], [10.08, 10.25, 6.86], [7.21, 3.23, 5.78], [9.88, 1.62, 8.76], [4.71, 2.91, 5.43], [8.32, 1.02, 0.39], [2.3, 1.26, 1.6], [2.99, 0.52, 9.72]], "Mo": [[1.05, 7.42, 8.3], [1.74, 8.96, 1.0], [5.04, 6.27, 9.17], [7.33, 5.14, 1.63], [9.2, 3.49, 0.03], [5.92, 7.02, 2.45], [5.63, 0.7, 9.71]], "P": [[8.36, 1.89, 7.14], [5.41, 0.87, 5.22], [7.27, 6.55, 8.18], [5.85, 4.89, 5.39], [2.67, 10.08, 3.11], [0.44, 0.7, 0.37], [4.43, 3.01, 2.24], [8.23, 8.94, 6.32], [1.24, 3.44, 2.53], [3.65, 5.81, 2.65], [5.85, 0.82, 1.86], [8.17, 2.85, 2.19], [8.42, 9.27, 10.05], [5.34, 8.2, 0.28], [5.1, 7.96, 4.83], [10.01, 0.82, 4.27], [5.44, 3.38, 9.33], [9.53, 5.8, 0.76], [2.19, 5.29, 5.34], [2.64, 6.34, 9.65], [0.79, 3.51, 8.28], [7.72, 8.76, 2.93], [9.21, 4.47, 5.51], [0.52, 8.16, 3.04]]}}, "density": {"method": "The volume that VASP's r²SCAN gave after the learned potential's quench.", "known_error": "Against 31 measured amorphous metals it was 3% high on average, and its root-mean-square error in a change was 9%.", "g_per_cm3": 8.08}}